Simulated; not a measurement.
{"formula": "C14H12InN5O8", "space_group": "Aea2", "property": "electric field gradients and quadrupole couplings", "method": {"name": "r²SCAN+rVV10", "program": "dft", "known_error": "In our tests on 74 crystals, 83 quadrupole couplings of various elements lay typically 10% from the measured ones, and within 25% four times in five, though small ones can be far off."}, "notes": ["The gradients are for atoms at rest. Vzz is the tensor's principal value of largest size. A coupling is the size of eQVzz/h, for the isotope's tabulated quadrupole moment Q (Stone, IAEA, INDC(NDS)-0833, 2021). A site's number counts its element's sites in the structure's order.", "Spin–orbit coupling is left out, which can move the gradients at and beside In. In our tests it moved some heavy elements' by next to nothing, and Bi's in Bi₂Se₃ by over half.", "Our tests had no ²H, and no ¹⁴N in a molecule. Where water or a CH₃, NH₃ or NH₄ group turns, a measured coupling is an average, and can be far smaller.", "The remaining notes are on the crystal's structure and ground state.", "The gap in r²SCAN+rVV10 is typically 20 to 30% too narrow, by our tests."], "caution": "Some of these results are doubtful; see the notes after them.", "values": {"sites": {"In": {"Vzz_1e21_V_per_m2": -7.0, "asymmetry": 0.1, "Vzz_axis": "at 31° to its shortest bond (to O)", "isotope": "115In", "quadrupole_coupling_size_MHz": 131, "highest_NQR_line_MHz": 21.7}, "C1": {"Vzz_1e21_V_per_m2": 2.89, "asymmetry": 0.65}, "C2": {"Vzz_1e21_V_per_m2": 4.25, "asymmetry": 0.16}, "C3": {"Vzz_1e21_V_per_m2": 3.38, "asymmetry": 0.31}, "C4": {"Vzz_1e21_V_per_m2": 3.94, "asymmetry": 0.11}, "C5": {"Vzz_1e21_V_per_m2": 4.37, "asymmetry": 0.17}, "C6": {"Vzz_1e21_V_per_m2": 3.46, "asymmetry": 0.37}, "C7": {"Vzz_1e21_V_per_m2": 2.86, "asymmetry": 0.45}, "O1": {"Vzz_1e21_V_per_m2": 10.5, "asymmetry": 0.86, "isotope": "17O", "quadrupole_coupling_size_MHz": 6.49, "highest_NQR_line_MHz": 1.76}, "O2": {"Vzz_1e21_V_per_m2": -14.2, "asymmetry": 0.21, "isotope": "17O", "quadrupole_coupling_size_MHz": 8.79, "highest_NQR_line_MHz": 2.61}, "O3": {"Vzz_1e21_V_per_m2": -13.8, "asymmetry": 0.17, "isotope": "17O", "quadrupole_coupling_size_MHz": 8.53, "highest_NQR_line_MHz": 2.54}, "O4": {"Vzz_1e21_V_per_m2": 10.1, "asymmetry": 0.67, "isotope": "17O", "quadrupole_coupling_size_MHz": 6.23, "highest_NQR_line_MHz": 1.74}, "N1": {"Vzz_1e21_V_per_m2": 2.17, "asymmetry": 0.8, "isotope": "14N", "quadrupole_coupling_size_MHz": 1.07, "highest_NQR_line_MHz": 1.02}, "N2": {"Vzz_1e21_V_per_m2": -8.7, "asymmetry": 0.11, "isotope": "14N", "quadrupole_coupling_size_MHz": 4.3, "highest_NQR_line_MHz": 3.34}, "N3": {"Vzz_1e21_V_per_m2": -11.6, "asymmetry": 0.05, "isotope": "14N", "quadrupole_coupling_size_MHz": 5.76, "highest_NQR_line_MHz": 4.39}, "H1": {"Vzz_1e21_V_per_m2": 2.84, "asymmetry": 0.03, "isotope": "2H", "quadrupole_coupling_size_MHz": 0.196, "highest_NQR_line_MHz": 0.149}, "H2": {"Vzz_1e21_V_per_m2": 2.94, "asymmetry": 0.06, "isotope": "2H", "quadrupole_coupling_size_MHz": 0.203, "highest_NQR_line_MHz": 0.155}, "H3": {"Vzz_1e21_V_per_m2": 2.78, "asymmetry": 0.07, "isotope": "2H", "quadrupole_coupling_size_MHz": 0.192, "highest_NQR_line_MHz": 0.148}, "H4": {"Vzz_1e21_V_per_m2": 2.75, "asymmetry": 0.08, "isotope": "2H", "quadrupole_coupling_size_MHz": 0.19, "highest_NQR_line_MHz": 0.147}, "H5": {"Vzz_1e21_V_per_m2": 2.74, "asymmetry": 0.07, "isotope": "2H", "quadrupole_coupling_size_MHz": 0.189, "highest_NQR_line_MHz": 0.145}, "H6": {"Vzz_1e21_V_per_m2": 2.71, "asymmetry": 0.01, "isotope": "2H", "quadrupole_coupling_size_MHz": 0.187, "highest_NQR_line_MHz": 0.141}}}, "structure": {"cell": {"a": 10.732, "b": 12.05, "c": 12.915}, "sites": [["In", "4a", 0, 0, -0.0035], ["C", "8b", 0.0238, 0.1717, 0.1739], ["C", "8b", 0.0513, 0.2217, 0.2681], ["C", "8b", 0.0792, 0.2881, 0.603], ["C", "8b", 0.097, 0.4433, 0.0382], ["C", "8b", 0.15, 0.1788, 0.3237], ["C", "8b", 0.1781, 0.0352, 0.8361], ["C", "8b", 0.2121, 0.0873, 0.2821], ["O", "8b", 0.1057, 0.3489, 0.525], ["O", "8b", 0.1294, 0.1987, 0.6243], ["O", "8b", 0.1275, 0.4515, 0.3015], ["O", "8b", 0.145, 0.0864, 0.9191], ["N", "4a", 0, 0, 0.6007], ["N", "8b", 0.0875, 0.0837, 0.1406], ["N", "8b", 0.1795, 0.0395, 0.1931], ["H", "8b", -0.0019, 0.2918, 0.2956], ["H", "8b", 0.0432, 0.0579, 0.6466], ["H", "8b", 0.0516, 0.3871, 0.984], ["H", "8b", 0.1506, 0.0064, 0.4977], ["H", "8b", 0.1586, 0.3984, 0.0902], ["H", "8b", 0.1784, 0.2142, 0.3972]], "relaxed_in": "r²SCAN+rVV10", "starting_structure": "a measured one from the Crystallography Open Database"}, "ground_state": {"method": "r²SCAN+rVV10", "program": "dft", "energy_above_hull_meV_per_atom": 241, "magnetic_order": "none"}, "notes_on_the_results": {"notes": ["Among the atoms of In, Vzz lies along 2 different directions.", "By Löwdin's projections, In's p orbital along the axis of Vzz holds 0.38 electrons, and the two across it 0.36 each on average. These counts move charge from anions to cations, so they compare only between sites with like neighbours, and to about 0.03 electron. In our tests an imbalance of under 0.2 electron followed the gradient poorly.", "Where the asymmetry is near 1, Vzz's sign and axis say little.", "The remaining notes are on the crystal's structure and ground state.", "The crystal's relaxation moved far from the starting structure.", "Its cell's a ends 17% shorter than in the measured structure from which it began. The calculation leaves out thermal and zero-point expansion."]}, "run_times": {"this_property": ["r²SCAN+rVV10 single point with electric field gradients (80 atoms, 54 k-points): 48 s on 16 vCPUs (AMD EPYC).", "r²SCAN+rVV10 single point (80 atoms, 54 k-points): 71 s on 16 vCPUs (AMD EPYC).", "Together these used 32 vCPU-minutes."]}}